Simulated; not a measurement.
{"formula": "BaLa2In2S7", "space_group": "Pbam", "property": "the band gap in the modified Becke–Johnson potential, a semilocal stand-in for a hybrid", "method": {"name": "the mBJ potential, starting from the crystal as relaxed in r²SCAN", "program": "VASP 6.6.1", "run_in": "mBJ", "in_general": "Tran and Blaha's potential (2009) is made for gaps. It is self-consistent on the ground state's structure and magnetic order, without spin–orbit coupling. In our tests against measured gaps, it erred by 0.2 eV without bias for 29 common s–p semiconductors, where r²SCAN was 0.55 too low. mBJ averaged 0.7 too low for wide-gap insulators, 0.4 for empty d shells and 1.3 for copper(I). Open d shells can be far off. VASP gives the potential and its levels, and our own scripts find the band edges.", "caveats": ["The authors of mBJ fitted its two parameters to the measured band gaps of 23 solids, and this crystal may have been among them."]}, "structure": {"cell": {"a": 11.678, "b": 12.505, "c": 4.09}, "sites": [["Ba", "2a", 0, 0, 0], ["La", "4g", 0.1195, 0.3551, 0], ["In", "4h", 0.2087, 0.6212, 0.5], ["S", "2d", 0, 0.5, 0.5], ["S", "4g", 0.1402, 0.7141, 0], ["S", "4h", 0.0861, 0.1944, 0.5], ["S", "4h", 0.2136, 0.9373, 0.5]], "relaxed_in": "r²SCAN", "starting_structure": "a calculated one from the Open Quantum Materials Database"}, "values": {"band_gap_in_mBJ_in_eV": 2.18, "excess_of_the_least_direct_gap_over_the_band_gap_in_mBJ_in_eV": 0}, "notes_on_the_results": {"notes": ["Band gap in mBJ, by VASP, on the structure that r²SCAN gave: 2.18 eV, direct, at Γ.", "The potential's strength c, which follows from the cell's mean of |∇ρ|/ρ, is 1.25. Becke and Johnson's own potential has c = 1.", "Band gap in r²SCAN itself, by our DFT code in the ground state: 1.77 eV, direct, at Γ."]}, "run_times": {"this_calculation": ["VASP, mBJ ground state and band-edge search (24 atoms, 20 k-points): 34 min on 16 vCPUs (AMD EPYC)."]}}